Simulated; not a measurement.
{"formula": "KMnPO3F3", "space_group": "P2_1/c", "property": "magnetic ordering temperature, exchange couplings and magnons", "method": {"name": "r²SCAN+U (U = 1.7 eV on Mn) fit to collinear orders' energies, with a classical Monte Carlo", "program": "The DFT code and UppASD 6.0.2", "known_error": "On oxides and fluorides with a U it was mostly too low, and came within a quarter of the measured ordering temperature for 7 of 9 in our first test but only 1 of 11 in a second, where it gave 0.1 to 2 times the measured one, and it was far too high for a ferromagnetic iodide."}, "notes": ["These values belong to the calculated collinear order, which may well not be the real one, and another order would have others.", "The couplings are from the energies of collinear orders, with the relaxed crystal held. 19 runs were made, in cells of up to 72 atoms. The k-meshes have 12 to 24 points.", "The Curie–Weiss temperature is much rougher than an ordering temperature, and can have the wrong sign where couplings compete.", "A coupling's neighbours are the number of such pairs that an atom of its first site has, on average.", "With the same couplings, quantum spins S would have mean-field and Curie–Weiss temperatures (S + 1)/S times as large as these classical ones.", "With a U the couplings and magnons may still be too strong. Classical spins order too low, which can hide that in the temperature.", "An element's sites are numbered as they come in the structure.", "The remaining notes are on the crystal's structure and ground state.", "In our tests on oxides, the gap in r²SCAN with a U missed measured ones by 0.5 eV on average, and was about as often too wide as too narrow.", "r²SCAN+U can choose the wrong magnetic order, or give one to a crystal that really has none."], "caution": "Some of these results are doubtful; see the notes after them.", "structure": {"cell": {"a": 5.415, "b": 12.513, "c": 7.751, "beta": 114.62}, "sites": [["K", "4e", 0.1523, 0.2003, 0.69], ["Mn", "2a", 0, 0, 0], ["Mn", "2d", 0.5, 0, 0.5], ["P", "4e", 0.3712, 0.6075, 0.3141], ["O", "4e", 0.1816, 0.6052, 0.4133], ["O", "4e", 0.3013, 0.5248, 0.1568], ["O", "4e", 0.333, 0.1152, 0.0542], ["F", "4e", 0.1661, 0.5562, 0.7443], ["F", "4e", 0.2931, 0.7186, 0.2071], ["F", "4e", 0.3621, 0.1356, 0.455]], "relaxed_in": "r²SCAN+U (U = 1.7 eV on Mn)", "starting_structure": "a measured one from the Crystallography Open Database"}, "values": {"curie_temperature_K": 13, "mean_field_temperature_K": 32, "curie_weiss_temperature_K": 32, "model_keeps_the_order": true, "magnon_bandwidth_meV": 7.9, "spin_wave_stiffness_meV_Å2": 5.3, "exchange_stiffness_pJ_per_m": 0.07, "mean_spins_with_what_they_induce_μB": {"Mn1": 4.0, "Mn2": 4.0}, "chief_couplings": [{"pair": "Mn1–Mn2", "distance_Å": 3.69, "neighbours": 2, "J_meV": 3.49}, {"pair": "Mn1–Mn2", "distance_Å": 5.58, "neighbours": 2, "J_meV": 0.45}, {"pair": "Mn1–Mn2", "distance_Å": 6.82, "neighbours": 2, "J_meV": 0.04}, {"pair": "Mn1–Mn1", "distance_Å": 5.42, "neighbours": 2, "J_meV": 0.53}, {"pair": "Mn1–Mn1", "distance_Å": 7.38, "neighbours": 2, "J_meV": -0.07}, {"pair": "Mn2–Mn2", "distance_Å": 5.42, "neighbours": 2, "J_meV": -0.02}, {"pair": "Mn2–Mn2", "distance_Å": 7.38, "neighbours": 2, "J_meV": -0.15}]}, "ground_state": {"method": "r²SCAN+U", "program": "dft", "energy_above_hull_meV_per_atom": 0, "magnetic_order": "ferromagnetic", "kind_of_order_is_decided_in_this_method": false}, "notes_on_the_results": {"notes": ["They are fitted to E = −Σ J e·e over pairs of unit vectors, so a positive J favours parallel spins. There are 10 couplings, out to 7.4 Å, which take in those of longer bonds. Of the couplings, 3 are too small to tell from none, and taken as none. The fit misses the energies by 0.02 meV per spin, where those energies span 7.9 meV per spin.", "All of one atom's couplings add up to: Mn1 +8.86, Mn2 +7.59 meV.", "In the model this order is stable against every small turn, so no spiral, canting or other order lies lower.", "In one direction its order has next to no stiffness, since its layers or chains are hardly coupled or since couplings cancel, and a lone layer or chain of such spins never quite orders. So the Monte Carlo's figure is only an estimate: the temperature at which the order spreads across the finite sample that was simulated, or across one of its layers. Whether and where the real crystal orders would depend on its anisotropy and on quantum fluctuations, which are left out.", "The magnons are from linear spin-wave theory without anisotropy. Their stiffness is the geometric mean of three principal values that run from 0.70 to 22 meV Å².", "The remaining notes are on the crystal's structure and ground state.", "The magnetic order is undecided, since the lowest states are too close to rank with confidence."]}, "run_times": {"this_property": ["r²SCAN+U single point, 19 runs (spin-polarised): from 15 s (36 atoms, 24 k-points) to 59 s (72 atoms, 12 k-points) on 16 vCPUs (AMD EPYC), summing to 12 min.", "UppASD, classical Heisenberg Monte Carlo temperature scan with the model's ground state and spin waves (4 spins and 20 couplings per cell, supercells of some thousands of spins): 33 s on 16 vCPUs (Intel Xeon).", "Together these used 3.5 vCPU-hours."]}}